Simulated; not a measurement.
{"formula": "LiCeO2", "space_group": "P2_1/c", "property": "electronic permittivity and Born charges", "method": {"name": "HSE06 perturbation theory, with the ions held, on the structure from r²SCAN+U (U = 1 eV on Ce), in its magnetic order", "program": "dft", "known_error": "In our tests of HSE06 on 15 magnetic insulators, beside four in which it gave no value or didn't finish, the electronic permittivity was typically 6% from the measured one, and no crystal's mean error was much over 10%, except in two compounds of Eu, whose values were 20 and 51% too high."}, "notes": ["The indices and the reflectance, at normal incidence, hold well below the gap and above the vibrations, and the polarisability is by Clausius and Mossotti's relation. A single permittivity is a mean over directions, and the single index and the reflectance follow from the mean electronic permittivity. The principal indices are listed lowest first, and the birefringence is their spread.", "Tensors have x along a and y in the plane of a and b, and a Born tensor is that of the atom at its site's listed position, with a row for each direction of the field. An element's sites are numbered in the structure's order.", "The structure's stability wasn't tested in HSE06.", "The remaining notes are on the crystal's structure and ground state.", "In our tests on UO₂, CeO₂ and CeF₃, the gap in r²SCAN+U was about 1 to 3 eV too narrow (against the measured gaps in Chen and Kaltsoyannis, J. Phys. Chem. C 126, 11426, 2022; Lukens et al., Chemical Science, 2023; and Itoh et al., Journal of Luminescence, 2009).", "r²SCAN+U can choose the wrong magnetic order, or give one to a crystal that really has none."], "caution": "Some of these results are doubtful; see the notes after them.", "values": {"electronic_permittivity": 4.08, "refractive_index": 2.02, "principal_refractive_indices": [2.013, 2.017, 2.028], "birefringence": 0.015, "reflectance_below_the_gap": 0.114, "electronic_polarisability_Å3_per_formula_unit": 6.14, "electronic_permittivity_tensor": [[4.08, 0, -0.02], [0, 4.05, 0], [-0.02, 0, 4.1]], "born_charges_e": [{"site": "Li", "mean": 1.03, "tensor": [[1.08, 0.02, 0.01], [0.07, 0.97, -0.05], [0.02, -0.07, 1.03]]}, {"site": "Ce", "mean": 4.0, "tensor": [[3.98, -0.11, 0.04], [0.09, 4.08, 0.13], [0.04, 0.29, 3.95]]}, {"site": "O1", "mean": -2.49, "tensor": [[-2.76, -0.7, -0.1], [-0.76, -2.36, 0.4], [-0.12, 0.34, -2.33]]}, {"site": "O2", "mean": -2.55, "tensor": [[-2.3, 0.04, 0.06], [0.03, -2.69, -0.18], [0.07, -0.22, -2.65]]}]}, "structure": {"cell": {"a": 5.815, "b": 6.126, "c": 5.837, "beta": 102.11}, "sites": [["Li", "4e", 0.1671, 0.1404, 0.1897], ["Ce", "4e", 0.2969, 0.5714, 0.1942], ["O", "4e", 0.0725, 0.6316, 0.7996], ["O", "4e", 0.4095, 0.2409, 0.9853]], "relaxed_in": "r²SCAN+U (U = 1 eV on Ce)", "starting_structure": "a calculated one from the Materials Project"}, "ground_state": {"method": "r²SCAN+U", "program": "dft", "energy_above_hull_meV_per_atom": 12, "magnetic_order": "ferromagnetic", "kind_of_order_is_decided_in_this_method": false}, "notes_on_the_results": {"notes": ["Where the gap without exact exchange is narrow or closed, as it is here, HSE06's electronic permittivity can be far off.", "The remaining notes are on the crystal's structure and ground state.", "The magnetic order is undecided, since the lowest states are too close to rank with confidence.", "The gap depends on the order: in r²SCAN+U and on the same k-points, another state, with opposed spins and no net moment, has a gap that is 0.12 eV wider."]}, "run_times": {"this_property": ["HSE06 single point (16 atoms, 36 k-points, spin-polarised): 12 min on 16 vCPUs (AMD EPYC).", "HSE06 DFPT permittivity and Born charges with their ground state (16 atoms, 36 k-points, spin-polarised): 37 min on 32 vCPUs (AMD EPYC).", "Together these used 23 vCPU-hours."]}}